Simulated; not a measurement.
{"formula": "Ba4YNp3O12", "space_group": "C2/m", "property": "electric field gradients and quadrupole couplings", "method": {"name": "r²SCAN+U (U = 1 eV on Np)", "program": "dft", "known_error": "In our tests on 74 crystals, none a known magnet or with a U, 83 quadrupole couplings lay typically 10% from the measured ones, but small ones can be far off, and in four salts with nearly degenerate d orbitals Fe's Mössbauer splittings were mostly 1.6 to 3 times too large."}, "notes": ["The gradients are for atoms at rest. Vzz is the tensor's principal value of largest size. A coupling is the size of eQVzz/h, for the isotope's tabulated quadrupole moment Q (Stone, IAEA, INDC(NDS)-0833, 2021). A site's number counts its element's sites in the structure's order.", "Spin–orbit coupling is left out, which can move the gradients at and beside Np. In our tests it moved some heavy elements' by next to nothing, and Bi's in Bi₂Se₃ by over half.", "The gradients are those of the magnetic state, whose order, uneven filling of the orbitals or slight distortion can give a site a gradient or an asymmetry that the structure's symmetry forbids. Where it makes a site's atoms differ, the largest is given. An NQR line leaves out the hyperfine field of that order, which would split it.", "The remaining notes are on the crystal's structure and ground state.", "The ground state's moments on neptunium are the spins alone, without the orbital moments that spin–orbit coupling brings. The real moments on neptunium, and their order, may be quite different, or they may vanish.", "With spin–orbit coupling a gap in r²SCAN+U is usually too narrow, so it needn't be nearer the real one than the gap without.", "r²SCAN+U can choose the wrong magnetic order, or give one to a crystal that really has none.", "With a U, an order of the f orbitals can distort a crystal far more than it really does."], "caution": "Some of these results are doubtful; see the notes after them.", "structure": {"cell": {"a": 8.696, "b": 12.462, "c": 7.591, "beta": 124.82}, "sites": [["Ba", "2a", 0, 0, 0], ["Ba", "2b", 0, 0.5, 0], ["Ba", "4f", 0.25, 0.25, 0.5], ["Y", "2c", 0, 0, 0.5], ["Np", "2d", 0, 0.5, 0.5], ["Np", "4e", 0.25, 0.25, 0], ["O", "4g", 0, 0.2148, 0], ["O", "4i", 0.2289, 0, 0.434], ["O", "8j", 0.0848, 0.3775, 0.7418], ["O", "8j", 0.1611, 0.1279, 0.7496]], "relaxed_in": "r²SCAN+U (U = 1 eV on Np)", "starting_structure": "a calculated one from the Alexandria database"}, "values": {"sites": {"Ba1": {"Vzz_1e21_V_per_m2": 21.8, "asymmetry": 0.13, "isotope": "137Ba", "quadrupole_coupling_size_MHz": 124, "highest_NQR_line_MHz": 62.3}, "Ba2": {"Vzz_1e21_V_per_m2": -5.0, "asymmetry": 0.47, "isotope": "137Ba", "quadrupole_coupling_size_MHz": 28.5, "highest_NQR_line_MHz": 14.8}, "Ba3": {"Vzz_1e21_V_per_m2": -9.99, "asymmetry": 0.88, "isotope": "137Ba", "quadrupole_coupling_size_MHz": 57.0, "highest_NQR_line_MHz": 32.0}, "Y": {"Vzz_1e21_V_per_m2": 6.48, "asymmetry": 0.05}, "Np1": {"Vzz_1e21_V_per_m2": null}, "Np2": {"Vzz_1e21_V_per_m2": null}, "O1": {"Vzz_1e21_V_per_m2": 1.38, "asymmetry": 0.0, "Vzz_axis": "at 89° to its shortest bond (to Np)", "isotope": "17O", "quadrupole_coupling_size_MHz": 0.855, "highest_NQR_line_MHz": 0.256}, "O2": {"Vzz_1e21_V_per_m2": -1.0, "asymmetry": 0.41, "Vzz_axis": "at 83° to its shortest bond (to Np)", "isotope": "17O", "quadrupole_coupling_size_MHz": 0.617, "highest_NQR_line_MHz": 0.179}, "O3": {"Vzz_1e21_V_per_m2": -0.74, "asymmetry": 0.89, "Vzz_axis": "at 66° to its shortest bond (to Np)", "isotope": "17O", "quadrupole_coupling_size_MHz": 0.459, "highest_NQR_line_MHz": 0.124}, "O4": {"Vzz_1e21_V_per_m2": -1.81, "asymmetry": 0.12, "Vzz_axis": "along its bonds to Np and Y", "isotope": "17O", "quadrupole_coupling_size_MHz": 1.12, "highest_NQR_line_MHz": 0.336}}}, "ground_state": {"method": "r²SCAN+U", "program": "dft", "energy_above_hull_meV_per_atom": 22, "magnetic_order": "antiferromagnetic"}, "notes_on_the_results": {"notes": ["In 10²¹ V/m², Vzz comes out as +14.5 (asymmetry 0.36) at Np1 and +16.4 (asymmetry 0.35) at Np2. That isn't given as a value, since the f shell may be partly filled, and this calculation can't be relied on for which of its orbitals are filled.", "By Löwdin's projections, O1's p orbital along the axis of Vzz holds 1.64 electrons, and the two across it 1.62 each on average; O2's p orbital along the axis of Vzz holds 1.65 electrons, and the two across it 1.61 each on average; O4's p orbital along the axis of Vzz holds 1.63 electrons, and the two across it 1.65 each on average. These counts move charge from anions to cations, so they compare only between sites with like neighbours, and to about 0.03 electron. In our tests an imbalance of under 0.2 electron followed the gradient poorly.", "Where the asymmetry is near 1, Vzz's sign and axis say little.", "The remaining notes are on the crystal's structure and ground state.", "The crystal's relaxation began in space group Im-3m with 20 atoms in the primitive cell, and didn't keep that symmetry.", "The electrons with a U may settle in several states, and this is the lowest that a search found in this cell.", "The ground state's band edges weren't searched for again with spin–orbit coupling, so its gap with that may be too wide."]}, "run_times": {"this_property": ["r²SCAN+U single point with electric field gradients (40 atoms, 54 k-points, spin-polarised): 91 s on 16 vCPUs (Intel Xeon).", "r²SCAN+U single point (40 atoms, 54 k-points, spin-polarised): 2.3 min on 16 vCPUs (Intel Xeon).", "Together these used 61 vCPU-minutes."]}}